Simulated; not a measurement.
{"formula": "Pd3AuBi8", "space_group": "R-3", "property": "orbital make-up of the electronic states", "method": {"name": "r²SCAN+rVV10, with Löwdin's projections of the states", "program": "our DFT code", "known_error": "In our tests on 61 crystals, our DFT code and VASP agreed within 0.05 eV on a centre and 1 point on a share nine times in ten, but another choice of orbitals often changes a share by 10 to 60% of itself, and typically moves a centre by 0.1 eV, or by 0.3 for an early metal's d and 0.7 for a metal's p."}, "notes": ["Our DFT code projects the states on free atoms' orbitals, made orthogonal by Löwdin's method, and our own script averages over energy, so counts and shares are approximate.", "A shell's centre is the mean energy of the middle 80% of its filled states, over all its element's atoms, and its marks are the means around their 10% and 90% points. Its count includes its share of the bonds, so a formally empty shell has one too.", "Energies are from the Fermi level, and states are counted down to −12 eV, or −17 for Bi 6s and Bi 6p. A shell may have gaps between its marks, so its centre is a mean and needn't be a level. Weight in a distant band can pull a mark far out, and the centre too.", "Densities of states are of both spins, and are converged to about 5%, except beside narrow peaks and in dips. Those at the Fermi level are averaged over about 0.1 eV, so beside a steep edge they take in its tail.", "The rest of the states lies in shells that aren't named, such as most elements' outer s, or in no orbital, as between the atoms. Most metals' empty p shells aren't projected on, so their neighbours' counts and shares take in part of that weight.", "These states are calculated without spin–orbit coupling, which would split Au 5d and Bi 6p."], "values": {"filled_shells": {"Pd 4d": {"electrons_per_atom": 9.3, "centre_eV": -3.49, "lower_mark_eV": -4.7, "upper_mark_eV": -2.3}, "Au 5d": {"electrons_per_atom": 9.6, "centre_eV": -5.12, "lower_mark_eV": -5.6, "upper_mark_eV": -3.9}, "Bi 6s": {"electrons_per_atom": 1.8, "centre_eV": -10.99, "lower_mark_eV": -12.4, "upper_mark_eV": -6.0}, "Bi 6p": {"electrons_per_atom": 3.1, "centre_eV": -2.88, "lower_mark_eV": -6.2, "upper_mark_eV": -0.6}}, "states_at_the_fermi_level_per_eV_per_atom": 0.39, "mean_states_per_eV_per_atom_in_ranges_from_the_fermi_level": {"−1.5 to 0 eV": 0.52, "−0.3 to 0 eV": 0.34, "0 to 0.3 eV": 0.51, "0 to 1.5 eV": 0.42}, "shares_at_the_fermi_level_percent": {"Bi 6p": 74, "Pd 4d": 11, "Bi 6s": 7, "Au 5d": 2, "the rest": 6}, "states_at_the_fermi_level_per_eV_per_atom_of_its_element": {"Pd 4d": 0.18, "Au 5d": 0.094, "Bi 6s": 0.039, "Bi 6p": 0.44}}, "structure": {"cell": {"a": 9.572, "c": 11.803}, "sites": [["Pd", "9d", 0.5, 0, 0.5], ["Au", "3b", 0, 0, 0.5], ["Bi", "6c", 0, 0, 0.13], ["Bi", "18f", 0.008, 0.26, 0.6264]], "relaxed_in": "r²SCAN+rVV10", "starting_structure": "a calculated one, made by putting other elements into a structure from the Materials Project or the Crystallography Open Database and relaxing it with the learned potential PET-OMat"}, "ground_state": {"method": "r²SCAN+rVV10", "program": "our DFT code", "energy_above_hull_meV_per_atom": 18, "magnetic_order": "none"}, "notes_on_the_results": {"notes": ["Within 1.5 eV of the Fermi level the density of states, per eV and atom and averaged over about 0.1 eV, is highest (0.81) at −0.70 eV. Within 1.5 eV of the Fermi level it is lowest (0.31) at +1.30 eV."]}, "run_times": {"this_property": ["Our DFT code, r²SCAN+rVV10 single point with density of states (12 atoms, 6×6×6 k-mesh, 10×10×10 k-mesh for the density of states): 36 s on 16 vCPUs (AMD EPYC)."]}}